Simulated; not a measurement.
{"formula": "PdSb2O6", "space_group": "P4_2/mnm", "property": "electronic permittivity and Born charges", "method": {"name": "HSE06 perturbation theory, with the ions held, on the structure from r²SCAN, in its magnetic order and averaged over that order's domains", "program": "dft", "known_error": "In our tests of HSE06 on 15 magnetic insulators, beside four in which it gave no value or didn't finish, the electronic permittivity was typically 6% from the measured one, and no crystal's mean error was much over 10%, except in two compounds of Eu, whose values were 20 and 51% too high, but no tested crystal had a moment on a 4d or 5d metal."}, "notes": ["The indices and the reflectance, at normal incidence, hold well below the gap and above the vibrations, and the polarisability is by Clausius and Mossotti's relation. A single permittivity is a mean over directions, and the single index and the reflectance follow from the mean electronic permittivity. The principal indices are listed lowest first, and the birefringence is their spread.", "Tensors have x along a and y in the plane of a and b, and a Born tensor is that of the atom at its site's listed position, with a row for each direction of the field. An element's sites are numbered in the structure's order.", "The structure's stability wasn't tested in HSE06.", "The values leave out spin–orbit coupling.", "The remaining notes are on the crystal's structure and ground state.", "r²SCAN can choose the wrong magnetic order, or give one to a crystal that really has none."], "caution": "Some of these results are doubtful; see the notes after them.", "structure": {"cell": {"a": 4.765, "c": 9.474}, "sites": [["Pd", "2a", 0, 0, 0], ["Sb", "4e", 0, 0, 0.3321], ["O", "4f", 0.3182, 0.3182, 0], ["O", "8j", 0.2962, 0.2962, 0.3199]], "relaxed_in": "r²SCAN", "starting_structure": "a guess, made by putting other elements into another crystal's structure, and relaxing or resizing it with learned potentials"}, "values": {"electronic_permittivity": 4.78, "refractive_index": 2.19, "principal_refractive_indices": [2.162, 2.162, 2.238], "birefringence": 0.076, "reflectance_below_the_gap": 0.139, "electronic_polarisability_Å3_per_formula_unit": 14.3, "electronic_permittivity_tensor": [[4.67, 0, 0], [0, 4.67, 0], [0, 0, 5.01]], "born_charges_e": [{"site": "Pd", "mean": 2.25, "tensor": [[2.09, 0.43, 0], [0.43, 2.09, 0], [0, 0, 2.56]]}, {"site": "Sb", "mean": 5.12, "tensor": [[5.01, 0.71, 0], [0.71, 5.01, 0], [0, 0, 5.36]]}, {"site": "O1", "mean": -2.02, "tensor": [[-1.81, -0.61, 0], [-0.61, -1.81, 0], [0, 0, -2.45]]}, {"site": "O2", "mean": -2.11, "tensor": [[-2.12, -0.89, 0.24], [-0.89, -2.12, 0.24], [0.13, 0.13, -2.1]]}]}, "ground_state": {"method": "r²SCAN", "program": "dft", "energy_above_hull_meV_per_atom": 0, "magnetic_order": "antiferromagnetic"}, "notes_on_the_results": {"notes": ["Where the gap without exact exchange is narrow or closed, as it is here, HSE06's electronic permittivity can be far off.", "The remaining notes are on the crystal's structure and ground state.", "The ground state's band edges weren't searched for again with spin–orbit coupling, so its gap with that may be too wide.", "Without a U, the gap in r²SCAN of a compound with moments on an open d shell can be several times too narrow."]}, "run_times": {"this_property": ["HSE06 single point (36 atoms, 24 k-points, spin-polarised): 1.9 min on 16 vCPUs (Intel Xeon).", "HSE06 DFPT permittivity and Born charges with their ground state (36 atoms, 24 k-points, spin-polarised): 1.8 h on 32 vCPUs (Intel Xeon).", "Together these used 59 vCPU-hours."]}}